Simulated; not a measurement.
{"fragment": "SiH3SiH2SiH2", "formula": "Si3H7", "covered_by": "iPr-amd*, 2 in the cell, or 1.3 a nm²", "abbreviations": {"iPr-amd": "N,N'-diisopropylacetamidinate, C8H17N2"}, "face": "CoSi₂(111)", "about": "Part of a network of reactions for the thermal atomic layer deposition of CoSi2 on itself. The slab was cut from the crystal at rev-vdW-DF2's lattice (a = 5.349 Å), and is 10.7 Å thick, with its lowest 50% of atoms held and Si outermost. In rev-vdW-DF2 it had the lowest surface energy of 18 endings of 9 low-index faces that aren't polar, each in its smallest cell, at chemical potentials midway between those of the film's equilibria with its two neighbouring solids. In rev-vdW-DF2's tests of this slab with Cl, CO and an adatom, a finer k-mesh than the energies' moved an energy of adsorption by up to 0.02 eV (1.6%), a wider cell (where the site was the same) by 0.01 eV (1.2%), and more held layers by 0.09 eV (7.5%), where the percentages are of those energies' mean size.", "method": "Plane-wave PAW DFT in our DFT code. rev-vdW-DF2 made the structures and vibrations, from starts that learned potentials proposed, and r²SCAN+rVV10, optB88-vdW and RPBE are single points on those structures. optB88-vdW is close kin to rev-vdW-DF2, so their agreement shows little. RPBE has no dispersion, so it binds large fragments too weakly, to the slab and to each other. A star marks what is adsorbed. Energies are electronic, with no zero-point energy unless they say so. PET-MAD ran with D3 dispersion. The slab is Co48Si96, with its lowest 72 atoms held, in a cell of 1.49 nm² by 30 Å, with a dipole correction. Its k-mesh is 2×2 shifted for structures and 3×3 shifted for energies, which are extrapolated from a Gaussian smearing of 0.2 eV. Each energy had a search for lower electronic states. rev-vdW-DF2's also tested for a magnet, and the other methods have spin only where it found one. In a bond or a structure the slab's atoms are marked (s) and the layer's (l), and z is from the slab's highest atom under the layer alone. Atoms count as bonded within 1.22 times the sum of their covalent radii plus 0.1 Å, and hollows of different stacking aren't told apart. Wavenumbers are with the slab held still, so by the reduced mass the stretch of a bond to one of its atoms is too low, by up to about half where that atom is much the lighter. The layer is held still too, so the stretch of a heavy atom's bond to one of its light atoms can be several times too low. The layer's copies are spectators, and whatever the equation names is added to them. Every structure has that same count, which stay whole on the slab but are arranged anew, and its energy is taken against the layer alone, as its own search arranged it, which needn't be the lowest way. What is added can squeeze the spectators into the rest of a small cell, which can cost more than on a wide face at this coverage. Only a metal atom that is added, bare or in a complex, may bond to spectators, and not if one of its ligands is their like. Any other bond to one counts as another species, and so as another step. Whether such a layer would form, or last at a process's temperature, isn't tested here.", "the_layer_alone_in_rev-vdW-DF2": {"copies_by_their_bonds": {"N to 1 Co; N to 1 Si": 2}}, "known_errors": ["Against 9 binding energies of H, O and small molecules on Ru, Rh and Ir, derived from measurements, the mean absolute error was 0.33 eV (29% of the mean size) in rev-vdW-DF2, 0.49 (43%) in r²SCAN+rVV10, 0.33 (29%) in optB88-vdW and 0.29 (25%) in RPBE. In rev-vdW-DF2, all of them were too strong. RPBE's error is mostly that of NH₃ and two alkanes, which it binds too weakly or not at all. In rev-vdW-DF2, 7 differences between them of over 0.2 eV (0.61 on average) were 25% off, and 100% had the right sign. So rev-vdW-DF2 missed our pass mark (0.2 eV and 25%, with differences under 50% off and 85% right in sign). Trends between faces are barely tested. No measured case had a halogen, a precursor or a large ligand, or was on Mo or a compound.", "That check is of clean faces. Among spectators only two values were checked, water's binding among O on Ru and CO's barrier to burning among O on Rh (with 0.44 of a layer, against the measured 0.5), and the mean absolute error was 0.18 eV (20% of the mean size) in rev-vdW-DF2, 0.33 (37%) in r²SCAN+rVV10, 0.18 (21%) in optB88-vdW and 0.27 (30%) in RPBE. These are too few for a pass.", "A lower arrangement may exist. A fragment that is no step's reactant has seldom had such a start.", "Of 161 random states and tops on covered faces, a search twice as long from another seed found one lower by over 0.1 eV for 29 (18%), by 1.12 eV at most, and only a higher one for 25. It found one for 1 of the 2 that had none.", "In 14 random cases with no spin in the narrower cells, VASP's r²SCAN+rVV10 gave the saddles' heights over their two ends within 0.008 eV of this program's on average (1.0% of their mean size), and 0.04 eV at worst."], "search": "The learned potential PET-MAD relaxed 68 starts, and then 32 changes to the lowest. Some were set aside, as it broke up (11 starts). Another learned potential relaxed the lowest again. DFT relaxed 4 of the proposed structures.", "reaction": "3 SiH4(g) → SiH3SiH2SiH2* + 2.5 H2(g)", "its_energy_eV": {"covered": {"rev-vdW-DF2": -0.85, "r²SCAN+rVV10": -1.07, "optB88-vdW": -0.8, "RPBE": 1.12, "range": "2.19 eV, 228% of their mean size (0.27 eV without RPBE)", "signs": "differ, but only by RPBE's"}, "clean": {"rev-vdW-DF2": -1.04, "r²SCAN+rVV10": -1.11, "optB88-vdW": -0.97, "RPBE": -0.09}}, "rise_from_the_clean_face_eV": {"rev-vdW-DF2": 0.19, "r²SCAN+rVV10": 0.04, "optB88-vdW": 0.17, "RPBE": 1.2, "range": "1.16 eV, 290% of their mean size (0.15 eV without RPBE)", "signs": "agree"}, "in_rev-vdW-DF2": {"bonded": "Si to 1 Co and 3 Si", "bonded_on_the_clean_face": "Si to 1 Co and 2 Si", "bonds_to_the_slab_Å": {"Si1–Co(s)": [2.32], "Si1–Si(s)": [2.82, 2.89, 2.91]}, "own_bonds_Å": {"Si1–H2": 1.52, "Si1–H3": 1.51, "Si1–Si4": 2.38, "Si4–H5": 1.5, "Si4–H6": 1.51, "Si4–Si7": 2.34, "Si7–H8": 1.49, "Si7–H9": 1.5, "Si7–H10": 1.51}, "bader_charge_e": -0.15, "bader_charges_e": {"Si1": 1.38, "Si4": 1.2, "Si7": 1.84}, "work_function_eV": {"the_layer_alone": 3.42, "with_it": 3.48}, "wavenumbers_cm-1": "63 70 90 108 133 153 231 244 371 376 400 442 489 502 640 645 673 714 844 877 886 895 917 1987 2047 2080 2084 2095 2115 2141", "to_the_nearest_spectators_Å": ["H3–H(l) 1.98", "Si4–H(l) 2.75"], "structure_Å": "Si1 0.00 0.00 1.71; H2 -0.41 1.28 2.43; H3 -0.95 -1.01 2.28; Si4 1.78 -0.86 3.05; H5 3.21 -0.65 2.66; H6 1.62 -0.23 4.41; Si7 1.45 -3.15 3.35; H8 2.07 -3.96 2.25; H9 -0.01 -3.48 3.43; H10 2.07 -3.62 4.64; Co(s) -0.05 0.06 -0.61; Si(s) -2.28 0.03 -0.09; Si(s) 1.06 -1.88 -0.10; Si(s) 1.08 1.98 -0.10; H(l) -2.68 -1.95 2.55; H(l) 2.65 1.68 2.43"}, "notes": ["Some of the clean face's values are from a cell of another width."], "doubts": ["Some of these results are doubtful; see the notes after them."], "notes_on_the_results": {"doubts": ["SiH3SiH2SiH2* on the clean face has a pose 0.38 eV lower in rev-vdW-DF2 that counts as broken, though its Si–H distance is only 2.06 Å, so its energy depends on where a bond is taken to end.", "In rev-vdW-DF2 2 of 4 starts of SiH3SiH2SiH2* on the clean face didn't stay as they were. The lowest of those became SiH3SiHSiH2* + H*, 0.38 eV below the given state, which may be short-lived."]}, "run_times": ["a search for a fragment's layers with the learned potential PET-MAD (279 atoms): 5,493 s on 16 vCPUs (AMD EPYC).", "anneals by molecular dynamics, and relaxations with a learned potential, and not DFT (198 atoms): 154 s on one shared H100.", "relaxations with a learned potential, and not DFT, 2 runs (198 to 208 atoms): 2 s each on one shared H100.", "rev-vdW-DF2 relaxation of a slab in our DFT code, 8 runs (198 to 208 atoms): 172 to 680 s each on 16 vCPUs (AMD EPYC, Intel Xeon).", "rev-vdW-DF2 single point on a slab in our DFT code, with a search for lower electronic states, 3 runs (198 atoms): 85 to 1,160 s each on 16 vCPUs (AMD EPYC).", "a search for a fragment's poses with the learned potential PET-MAD (154 atoms): 644 s on 16 vCPUs (AMD EPYC).", "a search for a fragment's poses among spectators with the learned potential PET-MAD (208 atoms): 1,021 s on 16 vCPUs (AMD EPYC).", "r²SCAN+rVV10 single point on a slab in our DFT code, with a search for lower electronic states (198 atoms): 479 s on 16 vCPUs (Intel Xeon).", "optB88-vdW single point on a slab in our DFT code, with a search for lower electronic states (198 atoms): 148 s on 16 vCPUs (AMD EPYC).", "RPBE single point on a slab in our DFT code, with a search for lower electronic states (198 atoms): 284 s on 16 vCPUs (Intel Xeon).", "rev-vdW-DF2 single point on a slab in our DFT code, with a search for lower electronic states, 2 runs (208 atoms): 335 to 359 s each on 32 vCPUs (AMD EPYC).", "rev-vdW-DF2 force constants of an adsorbate by finite differences in our DFT code, 2 runs (208 atoms): 719 to 1,682 s each on 16 vCPUs (AMD EPYC, Intel Xeon).", "r²SCAN+rVV10 single point on a slab in our DFT code, with a search for lower electronic states (208 atoms): 210 s on 32 vCPUs (AMD EPYC).", "optB88-vdW single point on a slab in our DFT code, with a search for lower electronic states (208 atoms): 131 s on 32 vCPUs (Intel Xeon).", "RPBE single point on a slab in our DFT code, with a search for lower electronic states (208 atoms): 55 s on 32 vCPUs (AMD EPYC)."]}